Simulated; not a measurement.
{"material": "amorphous SiO₂/largely crystalline HfO₂ with an oxide layer of 75% Ti and 25% Pm", "family": "dipole layers between amorphous silica and largely crystalline hafnia", "design": {"dopant": "Ti", "codopant": "Pm", "share": 25}, "added_cations_1e14_per_cm2": {"Pm": 1.81, "Ti": 5.44}, "method": "Learned potentials made this structure. NEP89 quenched the two films, and PET-MAD relaxed them, and then, with every mass set to 25 u, melted the middle of the stack at 5000 K, held it at 3200 K for 4.5 ps, cooled it to 1400 K in 9 ps and then to 100 K, and relaxed it. r²SCAN in our DFT code at 500 eV (PAW, Γ point, dipole correction) then relaxed it for up to 12 steps, towards 0.12 eV/Å. Atoms tagged 0 stayed where the potentials put them, and those tagged 2 moved as one body. The undoped stacks' and crystalline oxides' values were calculated beforehand in our DFT code, with the same PAW files. A threshold shift is the vacuum step of a blank, which is the same stack with a layer of HfO₂, less this stack's. The learned potential is poor for open 4f shells, so it melted La in place of Pm, and only the DFT relaxation tells the two apart. There Pm is trivalent, with its 4f electrons held in the core, so their levels are left out of the gap.", "check_against_measurements": "This method missed its check: for six elements, differences between mean shifts were 0.32 V off, where 0.25 was allowed and predicting no change gives 0.44. That supports a large change's direction, and not its size. The other quantities are unchecked. No measured shift was compared for Pm. Measured with Ti alone, in other stacks: about +0.25 V for 1 nm of its oxide (Maeng et al., Applied Physics Letters 96, 082905, 2010).", "limits": "There is no silicon channel, gate metal or fixed charge, and the layer was put at the interface by hand. The potentials have no explicit long-range electrostatics. PET-MAD's energies favour large dipoles more than r²SCAN's do, so it probably exaggerates differences between layers. The slab's free faces can set its gap. The melt's height is fixed by an assumed volume for each oxide, which the added thickness mostly repeats.", "note": "This is one small glass. Its step scatters from glass to glass by 0.6 to 1.2 V, depending on the layer, so only the mean of many is a prediction. A state's shares are as our DFT code divides it among the atoms, and another division would give other shares.", "caution": "Some of these results are doubtful; see the notes after them.", "zero_of_the_shifts": "The blank only adds HfO₂ to HfO₂, which should shift nothing, yet its vacuum step lies 0.26 ± 0.05 V from that of the stack with no layer, for an unknown cause. So the zero of these shifts is unsure by about that much, and those from the blank were mostly more negative than the measured ones. This layer's mean shift is negative from the blank and positive from the stack with no layer, so the calculation doesn't show which way it moves a threshold.", "threshold_shift_of_all_cells_V": {"mean": -0.133, "standard_error": 0.073, "cells": 127, "mean_from_the_stack_with_no_layer": 0.135}, "r2SCAN": {"vacuum_step_hafnia_less_silica_eV": -1.814, "slab_gap_eV": 2.64, "highest_filled_state_shares": {"O": 0.95, "Si": 0.01, "Hf": 0.03, "Pm": 0.0, "Ti": 0.01}, "lowest_empty_state_shares": {"O": 0.2, "Si": 0.0, "Hf": 0.02, "Pm": 0.0, "Ti": 0.77}, "threshold_shift_V": 0.313, "largest_force_left_eV_per_angstrom": 0.112, "dopants": {"Pm": {"effective_coordination_number": 5.95, "oxygen_bond_angstrom": 2.43, "share_of_its_oxygens_on_Si": 0.54, "share_of_its_oxygens_on_Hf": 0.46}, "Ti": {"effective_coordination_number": 5.11, "oxygen_bond_angstrom": 1.934, "share_of_its_oxygens_on_Si": 0.26, "share_of_its_oxygens_on_Hf": 0.78}}, "Si_O_Si_bridges": 43, "oxygens_on_one_Si": 10, "O_O_bonds": 0}, "structure_from_the_learned_potentials": {"cell_angstrom": [10.5, 10.5, 29.0], "elements": "O Si O O O O Si O O O Si O O O Si O O Si O Si O Si O O O Si O Si Si O Si Si O O O O Si O O O O O Si O O O O O Si Si Si Si O O O O O O O O Si O O Si Si Si O O Si O Si O O Hf O Hf Hf Hf Hf O Hf O Hf Hf O O Hf O Hf O Hf O Hf O O Hf O O O Hf O Hf O O O O O O O O O O Hf O O O O O O O O O O O Hf Hf Hf O Hf O O Hf O O O O Hf O Hf O Hf O O O O O Pm O O O O O Ti O Ti Pm O Ti O O O Ti Ti O Ti O O", "tags": "01010000100110100100010101110100001000111101111011010101101111101001001111221122122112121211222211111221222112212122211112221221111212111222212111111111111111111111111", "positions_angstrom": [[2.121, 7.28, 5.216], [6.446, 9.053, 9.864], [10.264, 1.556, 7.95], [6.645, 8.809, 15.448], [2.691, 8.242, 7.705], [8.355, 8.876, 6.77], [4.831, 10.38, 6.099], [0.05, 10.174, 5.99], [4.211, 10.032, 13.089], [6.27, 8.581, 8.338], [0.687, 0.964, 6.727], [2.516, 8.943, 11.462], [1.47, 2.651, 9.922], [10.127, 7.461, 5.587], [1.124, 8.152, 11.212], [0.096, 8.623, 8.002], [5.405, 4.219, 6.365], [5.72, 4.822, 9.997], [1.073, 3.748, 7.555], [0.381, 2.865, 8.71], [3.674, 9.359, 5.521], [8.514, 3.726, 10.437], [3.021, 3.514, 5.692], [7.774, 8.394, 10.582], [0.8, 4.905, 5.232], [7.206, 7.33, 15.055], [4.645, 3.128, 15.949], [4.417, 2.052, 10.946], [0.868, 6.426, 5.799], [4.868, 3.467, 10.286], [1.425, 3.586, 5.98], [3.498, 0.993, 8.322], [4.831, 1.484, 5.625], [4.603, 10.494, 7.692], [6.739, 0.151, 9.79], [6.742, 6.724, 6.608], [9.913, 8.779, 6.54], [4.023, 2.496, 7.924], [3.766, 0.964, 9.911], [3.151, 2.268, 11.968], [8.106, 0.025, 12.018], [10.37, 5.117, 13.936], [6.857, 8.356, 6.852], [5.626, 5.748, 11.335], [6.757, 6.989, 13.51], [9.704, 3.751, 9.367], [7.292, 4.53, 9.802], [1.055, 6.288, 7.418], [5.471, 6.283, 12.853], [9.877, 3.764, 13.065], [1.317, 7.613, 8.308], [8.823, 9.098, 11.636], [0.813, 2.128, 5.577], [10.344, 9.165, 11.014], [2.126, 0.716, 7.469], [3.8, 5.503, 16.367], [5.007, 5.156, 13.945], [6.137, 9.443, 5.856], [8.09, 2.205, 10.684], [1.36, 7.292, 9.86], [4.043, 8.858, 12.027], [0.535, 2.865, 12.361], [2.275, 4.702, 11.681], [5.452, 5.758, 6.979], [7.165, 0.985, 11.106], [3.242, 7.932, 6.187], [4.287, 6.706, 6.372], [5.139, 8.797, 10.804], [4.372, 2.923, 6.381], [5.309, 5.519, 8.585], [1.842, 3.193, 11.445], [9.05, 8.321, 13.021], [5.743, 4.906, 18.118], [2.542, 3.67, 16.491], [2.541, 3.409, 21.764], [4.292, 4.823, 22.249], [1.805, 8.687, 16.439], [9.589, 2.981, 19.694], [4.291, 10.07, 22.263], [6.046, 5.935, 21.969], [5.94, 8.42, 19.63], [9.54, 3.405, 21.767], [0.791, 4.82, 22.249], [2.436, 8.585, 19.693], [7.726, 2.047, 20.125], [2.541, 0.683, 21.967], [7.883, 5.614, 18.055], [4.29, 8.696, 23.735], [0.906, 0.815, 17.766], [7.787, 3.448, 23.722], [9.811, 3.918, 15.952], [5.743, 1.513, 11.744], [9.542, 2.154, 23.351], [2.54, 8.657, 21.779], [4.288, 3.451, 23.72], [0.792, 10.068, 22.263], [7.55, 7.315, 19.333], [5.103, 7.652, 17.848], [7.923, 9.82, 20.013], [0.757, 5.773, 18.492], [9.581, 6.852, 18.051], [7.793, 4.821, 22.253], [0.791, 6.255, 23.78], [0.763, 9.771, 20.171], [4.292, 1.012, 23.78], [6.038, 3.41, 21.765], [6.039, 8.658, 21.78], [0.762, 4.476, 20.146], [7.743, 4.553, 19.892], [0.792, 1.011, 23.781], [0.794, 3.449, 23.72], [0.848, 7.122, 12.419], [2.542, 7.402, 23.359], [0.628, 2.532, 16.651], [7.797, 6.254, 23.783], [9.541, 0.678, 21.972], [6.043, 0.683, 21.969], [0.751, 7.252, 19.949], [2.405, 3.415, 14.571], [2.658, 9.996, 18.204], [2.333, 7.26, 17.997], [9.543, 5.933, 21.965], [9.54, 8.654, 21.778], [4.291, 6.256, 23.779], [5.976, 3.359, 19.641], [7.79, 10.068, 22.265], [6.042, 2.159, 23.35], [9.676, 4.321, 18.19], [2.595, 3.13, 19.728], [9.245, 2.936, 14.279], [2.852, 2.04, 17.848], [2.542, 2.159, 23.349], [4.277, 9.838, 20.074], [2.54, 5.935, 21.964], [4.313, 4.554, 20.138], [9.247, 1.295, 18.233], [9.684, 8.46, 19.461], [7.792, 1.009, 23.785], [9.543, 7.401, 23.359], [0.792, 8.696, 23.735], [6.043, 7.404, 23.36], [3.656, 8.515, 15.7], [7.787, 8.695, 23.736], [6.576, 6.322, 16.159], [0.967, 5.119, 16.446], [0.878, 1.985, 19.561], [3.437, 1.065, 14.541], [0.963, 7.657, 14.968], [2.623, 4.684, 18.41], [6.099, 1.873, 18.238], [1.642, 0.11, 15.885], [4.587, 0.327, 16.54], [4.138, 6.042, 18.5], [8.919, 4.347, 11.884], [5.369, 4.749, 15.885], [2.455, 5.64, 13.726], [7.927, 4.262, 16.49], [4.378, 0.685, 18.46], [4.148, 7.173, 19.971], [0.11, 9.329, 17.75], [4.29, 1.986, 19.894], [7.576, 0.786, 18.816], [5.182, 9.046, 16.515], [8.786, 7.051, 15.227], [10.087, 7.122, 13.928], [6.086, 9.931, 18.253], [4.2, 7.349, 12.761]]}, "structure_after_r2SCAN": {"cell_angstrom": [10.5, 10.5, 29.0], "elements": "O Si O O O O Si O O O Si O O O Si O O Si O Si O Si O O O Si O Si Si O Si Si O O O O Si O O O O O Si O O O O O Si Si Si Si O O O O O O O O Si O O Si Si Si O O Si O Si O O Hf O Hf Hf Hf Hf O Hf O Hf Hf O O Hf O Hf O Hf O Hf O O Hf O O O Hf O Hf O O O O O O O O O O Hf O O O O O O O O O O O Hf Hf Hf O Hf O O Hf O O O O Hf O Hf O Hf O O O O O Pm O O O O O Ti O Ti Pm O Ti O O O Ti Ti O Ti O O", "tags": "01010000100110100100010101110100001000111101111011010101101111101001001111221122122112121211222211111221222112212122211112221221111212111222212111111111111111111111111", "positions_angstrom": [[2.121, 7.28, 5.216], [6.318, 9.027, 9.877], [10.264, 1.556, 7.95], [6.528, 8.696, 15.362], [2.691, 8.242, 7.705], [8.355, 8.876, 6.77], [4.831, 10.38, 6.099], [0.05, 10.174, 5.99], [4.103, 10.007, 13.061], [6.27, 8.581, 8.338], [0.687, 0.964, 6.727], [2.334, 8.966, 11.51], [1.478, 2.636, 9.896], [10.127, 7.461, 5.587], [0.991, 8.112, 11.203], [0.096, 8.623, 8.002], [5.405, 4.219, 6.365], [5.646, 4.759, 9.963], [1.073, 3.748, 7.555], [0.381, 2.865, 8.71], [3.674, 9.359, 5.521], [8.448, 3.654, 10.356], [3.021, 3.514, 5.692], [7.604, 8.342, 10.641], [0.8, 4.905, 5.232], [7.014, 7.195, 14.942], [4.33, 2.999, 15.732], [4.359, 2.025, 10.957], [0.868, 6.426, 5.799], [4.755, 3.441, 10.279], [1.425, 3.586, 5.98], [3.498, 0.993, 8.322], [4.831, 1.484, 5.625], [4.603, 10.494, 7.692], [6.634, 0.119, 9.826], [6.742, 6.724, 6.608], [9.913, 8.779, 6.54], [4.023, 2.496, 7.924], [3.728, 0.937, 9.915], [3.083, 2.223, 11.98], [8.012, -0.013, 12.047], [10.26, 5.007, 13.81], [6.857, 8.356, 6.852], [5.531, 5.716, 11.259], [6.554, 6.91, 13.404], [9.668, 3.726, 9.328], [7.194, 4.4, 9.729], [1.055, 6.288, 7.418], [5.259, 6.222, 12.753], [9.761, 3.679, 12.927], [1.317, 7.613, 8.308], [8.676, 9.044, 11.658], [0.813, 2.128, 5.577], [10.185, 9.081, 11.013], [2.126, 0.716, 7.469], [3.49, 5.378, 16.162], [4.742, 5.084, 13.803], [6.137, 9.443, 5.856], [8.074, 2.126, 10.651], [1.33, 7.282, 9.858], [3.887, 8.842, 11.997], [0.422, 2.778, 12.248], [2.175, 4.667, 11.669], [5.452, 5.758, 6.979], [7.1, 0.957, 11.122], [3.242, 7.932, 6.187], [4.287, 6.706, 6.372], [4.959, 8.776, 10.749], [4.372, 2.923, 6.381], [5.309, 5.519, 8.585], [1.783, 3.154, 11.432], [8.887, 8.253, 13.042], [5.396, 4.798, 17.899], [2.204, 3.586, 16.294], [2.2, 3.322, 21.53], [3.95, 4.736, 22.016], [1.599, 8.658, 16.247], [9.248, 2.908, 19.463], [3.95, 9.983, 22.03], [5.704, 5.848, 21.736], [5.597, 8.325, 19.41], [9.199, 3.318, 21.534], [0.45, 4.734, 22.016], [2.104, 8.503, 19.474], [7.387, 1.96, 19.904], [2.2, 0.596, 21.734], [7.54, 5.54, 17.84], [3.949, 8.609, 23.501], [0.578, 0.753, 17.524], [7.446, 3.361, 23.489], [9.476, 3.874, 15.756], [5.696, 1.53, 11.758], [9.201, 2.067, 23.118], [2.199, 8.57, 21.546], [3.946, 3.364, 23.487], [0.451, 9.982, 22.03], [7.185, 7.212, 19.115], [4.775, 7.569, 17.642], [7.604, 9.735, 19.78], [0.424, 5.705, 18.278], [9.239, 6.78, 17.869], [7.452, 4.734, 22.02], [0.45, 6.168, 23.547], [0.432, 9.708, 19.932], [3.951, 0.925, 23.546], [5.697, 3.324, 21.532], [5.698, 8.571, 21.546], [0.413, 4.392, 19.92], [7.406, 4.46, 19.675], [0.451, 0.924, 23.548], [0.453, 3.362, 23.487], [0.705, 7.038, 12.372], [2.2, 7.315, 23.125], [0.286, 2.467, 16.435], [7.456, 6.168, 23.55], [9.2, 0.591, 21.738], [5.702, 0.596, 21.736], [0.43, 7.196, 19.724], [2.121, 3.365, 14.392], [2.335, 9.92, 17.99], [2.036, 7.181, 17.79], [9.201, 5.846, 21.732], [9.198, 8.567, 21.545], [3.95, 6.169, 23.545], [5.64, 3.263, 19.415], [7.449, 9.981, 22.032], [5.7, 2.072, 23.117], [9.33, 4.254, 17.97], [2.259, 3.041, 19.507], [9.022, 2.864, 14.087], [2.528, 1.946, 17.625], [2.201, 2.072, 23.116], [3.949, 9.76, 19.842], [2.199, 5.848, 21.731], [3.986, 4.475, 19.917], [8.913, 1.227, 18.013], [9.37, 8.406, 19.215], [7.45, 0.923, 23.551], [9.202, 7.314, 23.125], [0.45, 8.609, 23.501], [5.702, 7.317, 23.127], [3.434, 8.38, 15.5], [7.446, 8.608, 23.503], [6.28, 6.232, 16.017], [0.656, 5.039, 16.284], [0.542, 1.917, 19.313], [3.233, 1.059, 14.419], [0.762, 7.49, 14.894], [2.29, 4.606, 18.221], [5.768, 1.784, 18.013], [1.428, 0.068, 15.644], [4.288, 0.217, 16.327], [3.798, 5.953, 18.294], [8.831, 4.333, 11.775], [5.091, 4.61, 15.731], [2.284, 5.617, 13.656], [7.559, 4.131, 16.29], [4.055, 0.591, 18.235], [3.81, 7.082, 19.768], [-0.179, 9.253, 17.499], [3.957, 1.904, 19.669], [7.247, 0.704, 18.592], [4.954, 8.943, 16.296], [8.565, 6.754, 15.117], [9.904, 6.976, 13.836], [5.766, 9.842, 18.04], [3.998, 7.295, 12.674]]}, "notes_on_the_results": {"known_limit": "Where our DFT code holds a lanthanide's 4f shell in the core, it uses pslibrary's PAW files with an added f projector. That projector was set by agreement with VASP, so a repeat in VASP isn't wholly independent. "}, "run_times": ["melt and quench of 2 cells with the learned potential PET-MAD, 64 runs (167 atoms): 2,032 to 8,424 s each on 4 vCPUs (AMD EPYC, Intel Xeon).", "r²SCAN relaxation in our DFT code, 128 runs (167 atoms): 123 to 1,285 s each on 16 vCPUs (AMD EPYC, Intel Xeon).", "HSE06 single point in our DFT code, 4 runs (167 atoms): 502 to 1,219 s each on 16 vCPUs (AMD EPYC, Intel Xeon)."]}